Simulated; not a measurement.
{"formula": "Fe10OF19", "space_group": "Amm2", "property": "effective masses", "method": {"name": "r²SCAN+U without spin–orbit coupling or phonons, as the bare bands' conductivity masses, averaged over each edge's carriers at 300 K", "program": "The DFT code and BoltzTraP2 26.3.1"}, "notes": ["A carrier's mass is the harmonic mean over directions.", "The distance to the next band is the least at one k-point, among the states within 0.1 eV of the edge.", "A density-of-states mass is that of one band with both spins which would hold as many carriers.", "The moments are held in their order, which a real crystal may have lost at 300 K. Another order, even of nearly the same energy, can halve or double a heavy mass.", "Values are capped at 50 mₑ. A heavier mass is only rough, and the interpolation's noise can make it far too light.", "The calculated cell is nearly 5 copies of a smaller one. That folds the bands, so the next band can be the same one, brought from another wavevector.", "These masses can depend strongly on the U, and with the same U two codes differed by a quarter in one of our tests. Real carriers in such a crystal may hop as small polarons, which are left out.", "The remaining notes are on the crystal's structure and ground state.", "In our tests on five chlorides and bromides, the gap in r²SCAN with a U was up to 1.5 eV too narrow. We have tested no fluoride, whose gap may be several eV too narrow.", "r²SCAN+U can choose the wrong magnetic order, or give one to a crystal that really has none."], "caution": "Some of these results are doubtful; see the notes after them.", "structure": {"cell": {"a": 16.276, "b": 6.745, "c": 6.63}, "sites": [["Fe", "2a", 0, 0, 0], ["Fe", "2b", 0.5, 0, 0.4616], ["Fe", "4c", 0.0925, 0, 0.4602], ["Fe", "4c", 0.1975, 0, 0.9608], ["Fe", "4c", 0.2969, 0, 0.4611], ["Fe", "4c", 0.3991, 0, 0.9615], ["O", "2a", 0, 0, 0.2744], ["F", "2a", 0, 0, 0.6937], ["F", "4c", 0.1924, 0, 0.6577], ["F", "4c", 0.1977, 0, 0.2614], ["F", "4c", 0.3988, 0, 0.2618], ["F", "4c", 0.3984, 0, 0.661], ["F", "4e", 0.5, 0.2014, 0.9614], ["F", "8f", 0.0947, 0.19, 0.9718], ["F", "8f", 0.298, 0.2012, 0.96]], "relaxed_in": "r²SCAN+U (U = 2.5 eV on Fe)", "starting_structure": "a calculated one from the Materials Project"}, "values": {"electron_mass_mₑ": "over 50", "electron_masses_by_direction_mₑ": {"along b": "over 50", "along c": "over 50", "along a": "over 50"}, "electron_density_of_states_mass_mₑ": 17, "effective_density_of_conduction_states_at_300_K_per_cm3": 1.8e+21, "distance_to_the_next_conduction_band_of_its_spin_eV": 0.13, "distance_to_the_conduction_bottom_of_the_other_spin_eV": 1.49, "hole_mass_mₑ": "over 50", "hole_masses_by_direction_mₑ": {"along b": 31, "along c": "over 50", "along a": "over 50"}, "hole_density_of_states_mass_mₑ": 14, "effective_density_of_valence_states_at_300_K_per_cm3": 1.4e+21, "distance_to_the_next_valence_band_of_its_spin_eV": 0.0, "distance_to_the_valence_top_of_the_other_spin_eV": 0.32}, "ground_state": {"method": "r²SCAN+U", "program": "dft", "energy_above_hull_meV_per_atom": 14, "magnetic_order": "ferrimagnetic"}, "notes_on_the_results": {"notes": ["Electrons: 80 mₑ along b, 240 along c and over 100000 along a, with a harmonic mean of 180. Their density-of-states mass, that of one band with both spins which would hold as many carriers as all their valleys do, is 17.0 mₑ. At the edge's own wavevector, the next band of its spin lies 0.24 eV higher. Among the states within 0.1 eV of the edge, that vertical distance falls to about 0.13 eV. The other spin's edge lies about 1.49 eV higher.", "Holes: 30.8 mₑ along b, 92 along c and over 100000 along a, with a harmonic mean of 69. Their density-of-states mass, that of one band with both spins which would hold as many carriers as all their valleys do, is 14.3 mₑ. At the edge's own wavevector, the next band of its spin lies 0.01 eV lower. Among the states within 0.1 eV of the edge, that vertical distance falls to zero. The other spin's edge lies about 0.32 eV lower."], "on_the_method": {"known_error": "We have no test on magnets or on bands as narrow as its electrons' and holes', whose masses depend strongly on the functional and the U, and whose real carriers often hop as small polarons."}}, "run_times": {"this_property": ["r²SCAN+U single point with band energies, 5 runs (30 atoms, 120 k-points, spin-polarised): from 59 s (bands at 1 k-point) to 7.3 min (bands at 320 k-points) on 16 vCPUs (Intel Xeon), summing to 16 min.", "BoltzTraP2, band interpolation and Boltzmann transport (30 atoms, 12 bands, 46 irreducible k-points): 6 s on 4 vCPUs (AMD EPYC).", "Together these used 4.3 vCPU-hours."]}}